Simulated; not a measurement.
{"formula": "TlCdIBr2", "space_group": "P2_1/m", "property": "effective masses", "method": {"name": "r²SCAN+rVV10 without spin–orbit coupling or phonons, as the bare bands' conductivity masses, averaged over each edge's carriers at 300 K", "program": "The DFT code and BoltzTraP2 26.3.1", "known_error": "Without spin–orbit coupling, masses in compounds of Tl, Pb, Bi, Po or At can be far off, and in our tests on two lead chalcogenides were about four times the measured ones or more."}, "notes": ["A carrier's mass is the harmonic mean over directions.", "The distance to the next band is the least at one k-point, among the states within 0.1 eV of the edge.", "Spin–orbit coupling on its heavy atoms can change the masses markedly.", "Coordinates of k are in the reciprocal axes of the conventional cell.", "The remaining notes are on the crystal's structure and ground state.", "Without spin–orbit coupling, the gap in r²SCAN+rVV10 of a halide of Tl or Pb is typically about 10% too narrow.", "With spin–orbit coupling a gap in r²SCAN+rVV10 is usually too narrow, so it needn't be nearer the real one than the gap without."], "caution": "The crystal's structure or ground state is in some doubt; see the notes after the results.", "structure": {"cell": {"a": 8.047, "b": 5.845, "c": 7.452, "beta": 81.6}, "sites": [["Tl", "2e", 0.1131, 0.25, 0.3085], ["Cd", "2e", 0.4517, 0.25, 0.8105], ["I", "2e", 0.1122, 0.25, 0.8067], ["Br", "2e", 0.5279, 0.25, 0.1478], ["Br", "2e", 0.7148, 0.25, 0.57]], "relaxed_in": "r²SCAN+rVV10", "starting_structure": "a calculated one from the Alexandria database"}, "values": {"electron_mass_mₑ": 0.54, "electron_masses_by_direction_mₑ": {"at 16° from the normal to the ab plane": 0.35, "along b": 0.69, "at 16° from a": 0.78}, "electron_density_of_states_mass_mₑ": 0.55, "effective_density_of_conduction_states_at_300_K_per_cm3": 1e+19, "conduction_bottom_at": "zone-boundary point k = (0.5, 0, 0.5)", "distance_to_the_next_conduction_band_eV": 0.6, "hole_mass_mₑ": 1.1, "hole_masses_by_direction_mₑ": {"along c": 0.49, "along b": 2.0, "normal to the bc plane": 14}, "hole_density_of_states_mass_mₑ": 2.4, "effective_density_of_valence_states_at_300_K_per_cm3": 9.2e+19, "valence_top_at": "zone-boundary point k = (0.5, 0, 0.5)", "distance_to_the_next_valence_band_eV": 0.16}, "ground_state": {"method": "r²SCAN+rVV10", "program": "dft", "energy_above_hull_meV_per_atom": 58, "magnetic_order": "none"}, "notes_on_the_results": {"notes": ["The remaining notes are on the crystal's structure and ground state.", "The crystal's relaxation moved far from the starting structure.", "The crystal's strongest bonds, judged by their lengths, formed layers before its relaxation, and now form a three-dimensional network."]}, "run_times": {"this_property": ["r²SCAN+rVV10 single point with band energies, 6 runs (10 atoms, 24 k-points): from 6 s (bands at 48 k-points) to 31 s (bands at 320 k-points) on 16 vCPUs (Intel Xeon), summing to 2.0 min.", "BoltzTraP2, band interpolation and Boltzmann transport (10 atoms, 6 bands, 625 irreducible k-points): 19 s on 4 vCPUs (Intel Xeon).", "Together these used 33 vCPU-minutes."]}}